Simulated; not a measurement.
{"formula": "Ta2V3Fe", "space_group": "R-3m", "property": "plasma frequency and Fermi velocity", "method": {"name": "r²SCAN", "program": "The DFT code and BoltzTraP2 26.3.1", "known_error": "In our tests on 28 metals, its plasma frequencies missed the measured ones by 13% in the median and were mostly too high, most of all in the magnets Fe and FeSn, at 1.7 and 2.6 times the measured."}, "notes": ["BoltzTraP2 interpolated the bands from 826 irreducible k-points. The sums over the Fermi surface are at 300 K, without spin–orbit coupling. The plasma frequency is Drude's, unscreened. All electrons are taken to have one mean free path λ, which isn't calculated. Correlations that make electrons heavier are left out.", "These are the figures of the magnetic order that is given, and can change much with that order.", "The remaining notes are on the crystal's structure and ground state.", "r²SCAN can give a metal moments that are too large, or that the real one lacks, and can choose the wrong order."], "structure": {"cell": {"a": 4.99, "c": 12.046}, "sites": [["Ta", "6c", 0, 0, 0.3734], ["V", "9d", 0.5, 0, 0.5], ["Fe", "3a", 0, 0, 0]], "relaxed_in": "r²SCAN", "starting_structure": "a calculated one from the Alexandria database"}, "values": {"plasma_frequency_eV": 2.82, "rms_fermi_velocity_1e5_m_per_s": 2.36, "resistivity_times_mean_free_path_1e-16_ohm_m2": 15.7, "lowest_plasma_frequency_eV": 2.16, "highest_plasma_frequency_eV": 3.1, "resistivity_times_mean_free_path_along_best_axis_1e-16_ohm_m2": 13.4, "resistivity_times_mean_free_path_along_worst_axis_1e-16_ohm_m2": 24.1}, "ground_state": {"method": "r²SCAN", "program": "dft", "energy_above_hull_meV_per_atom": 0, "magnetic_order": "antiferromagnetic"}, "notes_on_the_results": {"notes": ["The plasma frequency is 3.10 eV in the ab plane and 2.16 along c, with a root mean square of 2.82. On their own k-mesh, these sums have 0.79 states per eV and atom at the Fermi level.", "The resistivity times λ is 13.4 × 10⁻¹⁶ Ω m² in the ab plane and 24.1 along c, with a harmonic mean of 15.7."]}, "run_times": {"this_property": ["r²SCAN single point with band energies, 8 runs (12 atoms, 512 k-points, spin-polarised): from 21 s (bands at 58 k-points) to 51 s (bands at 413 k-points) on 16 vCPUs (AMD EPYC), summing to 5.5 min.", "BoltzTraP2, band interpolation and Boltzmann transport, 4 runs (12 atoms, 14 bands): from 5 s (58 irreducible k-points) to 9 s (826 irreducible k-points) on 4 vCPUs (Intel Xeon), summing to 25 s.", "Together these used 90 vCPU-minutes."]}}